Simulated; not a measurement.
{"formula": "Rh4Al21", "space_group": "Cmce", "property": "electric field gradients and quadrupole couplings", "method": {"name": "r²SCAN", "program": "dft", "known_error": "In our tests on 74 crystals, 83 quadrupole couplings of various elements lay typically 10% from the measured ones, and within 25% four times in five, though small ones can be far off."}, "notes": ["The gradients are for atoms at rest. Vzz is the tensor's principal value of largest size. A coupling is the size of eQVzz/h, for the isotope's tabulated quadrupole moment Q (Stone, IAEA, INDC(NDS)-0833, 2021). A site's number counts its element's sites in the structure's order."], "caution": "Some of these results are doubtful; see the notes after them.", "structure": {"cell": {"a": 40.429, "b": 6.372, "c": 6.383}, "sites": [["Rh", "8d", 0.0598, 0, 0], ["Rh", "8d", 0.1803, 0, 0], ["Al", "4a", 0, 0, 0], ["Al", "8d", 0.1195, 0, 0], ["Al", "8d", 0.2412, 0, 0], ["Al", "16g", 0.0344, 0.1534, 0.3465], ["Al", "16g", 0.0849, 0.1541, 0.6543], ["Al", "16g", 0.1529, 0.1525, 0.6524], ["Al", "16g", 0.2029, 0.1536, 0.3465]], "relaxed_in": "r²SCAN", "starting_structure": "a guess, made by putting other elements into another crystal's structure, and relaxing or resizing it with learned potentials"}, "values": {"sites": {"Rh1": {"Vzz_1e21_V_per_m2": 2.47, "asymmetry": 0.02}, "Rh2": {"Vzz_1e21_V_per_m2": 2.83, "asymmetry": 0.32}, "Al1": {"Vzz_1e21_V_per_m2": -4.79, "asymmetry": 0.01, "Vzz_axis": "along a (towards a neighbouring Rh)", "isotope": "27Al", "quadrupole_coupling_size_MHz": 17.0, "highest_NQR_line_MHz": 5.1}, "Al2": {"Vzz_1e21_V_per_m2": -4.52, "asymmetry": 0.01, "Vzz_axis": "along a (towards a neighbouring Rh)", "isotope": "27Al", "quadrupole_coupling_size_MHz": 16.0, "highest_NQR_line_MHz": 4.8}, "Al3": {"Vzz_1e21_V_per_m2": -4.08, "asymmetry": 0.38, "Vzz_axis": "along a (towards a neighbouring Rh)", "isotope": "27Al", "quadrupole_coupling_size_MHz": 14.5, "highest_NQR_line_MHz": 4.22}, "Al4": {"Vzz_1e21_V_per_m2": 1.44, "asymmetry": 0.29, "Vzz_axis": "at 77° to its shortest bond (to Rh)", "isotope": "27Al", "quadrupole_coupling_size_MHz": 5.11, "highest_NQR_line_MHz": 1.51}, "Al5": {"Vzz_1e21_V_per_m2": 1.47, "asymmetry": 0.35, "Vzz_axis": "at 77° to its shortest bond (to Rh)", "isotope": "27Al", "quadrupole_coupling_size_MHz": 5.21, "highest_NQR_line_MHz": 1.53}, "Al6": {"Vzz_1e21_V_per_m2": 1.24, "asymmetry": 0.44, "Vzz_axis": "towards a neighbouring Al", "isotope": "27Al", "quadrupole_coupling_size_MHz": 4.39, "highest_NQR_line_MHz": 1.27}, "Al7": {"Vzz_1e21_V_per_m2": 2.43, "asymmetry": 0.16, "Vzz_axis": "at 88° to its shortest bond (to Rh)", "isotope": "27Al", "quadrupole_coupling_size_MHz": 8.62, "highest_NQR_line_MHz": 2.57}}}, "ground_state": {"method": "r²SCAN", "program": "dft", "energy_above_hull_meV_per_atom": 5, "magnetic_order": "none"}, "notes_on_the_results": {"notes": ["By Löwdin's projections, Al1's p orbital along the axis of Vzz holds 0.83 electrons, and the two across it 0.64 each on average; Al2's p orbital along the axis of Vzz holds 0.83 electrons, and the two across it 0.64 each on average; Al3's p orbital along the axis of Vzz holds 0.81 electrons, and the two across it 0.65 each on average. These counts move charge from anions to cations, so they compare only between sites with like neighbours, and to about 0.03 electron. In our tests an imbalance of under 0.2 electron followed the gradient poorly.", "At Rh1 and Rh2, a coarser mesh of k-points may change the gradient by up to a quarter, or by 0.04 × 10²¹ V/m² where it is small."]}, "run_times": {"this_property": ["r²SCAN single point with electric field gradients, 2 runs (50 atoms): 24 s (140 k-points) and 32 s (80 k-points) on 16 vCPUs.", "r²SCAN single point (50 atoms, 120 k-points): 77 s on 16 vCPUs (Intel Xeon).", "Together these used 35 vCPU-minutes."]}}